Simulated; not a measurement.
{"material": "amorphous SiO₂/largely crystalline HfO₂ with an oxide layer of 50% Ce and 50% W", "family": "dipole layers between amorphous silica and largely crystalline hafnia", "design": {"dopant": "Ce", "codopant": "W", "share": 50}, "added_cations_1e14_per_cm2": {"Ce": 3.63, "W": 3.63}, "method": "Learned potentials made this structure. NEP89 quenched the two films, and PET-MAD relaxed them, and then, with every mass set to 25 u, melted the middle of the stack at 5000 K, held it at 3200 K for 4.5 ps, cooled it to 1400 K in 9 ps and then to 100 K, and relaxed it. r²SCAN at 500 eV (PAW, Γ point, dipole correction) then relaxed it for up to 12 steps, towards 0.12 eV/Å. Atoms tagged 0 stayed where the potentials put them, and those tagged 2 moved as one body. The undoped stacks' and crystalline oxides' values were calculated beforehand in the DFT code, with the same PAW files. A threshold shift is the vacuum step of a blank, which is the same stack with a layer of HfO₂, less this stack's.", "check_against_measurements": "This method missed its check: for six elements, differences between mean shifts were 0.32 V off, where 0.25 was allowed and predicting no change gives 0.44. That supports a large change's direction, and not its size. The other quantities are unchecked. No measured shift was compared for Ce. No measured shift was compared for W.", "limits": "There is no silicon channel, gate metal or fixed charge, and the layer was put at the interface by hand. The potentials have no explicit long-range electrostatics. PET-MAD's energies favour large dipoles more than r²SCAN's do, so it probably exaggerates differences between layers. The slab's free faces can set its gap. The melt's height is fixed by an assumed volume for each oxide, which the added thickness mostly repeats.", "note": "This is one small glass. Its step scatters from glass to glass by 0.6 to 1.2 V, depending on the layer, so only the mean of many is a prediction. A state's shares are as the DFT code divides it among the atoms, and another division would give other shares.", "zero_of_the_shifts": "The blank only adds HfO₂ to HfO₂, which should shift nothing, yet its vacuum step lies 0.26 ± 0.05 V from that of the stack with no layer, for an unknown cause. So the zero of these shifts is unsure by about that much, and those from the blank were mostly more negative than the measured ones.", "threshold_shift_of_all_cells_V": {"mean": -0.465, "standard_error": 0.059, "cells": 124, "mean_from_the_stack_with_no_layer": -0.196}, "r2SCAN": {"vacuum_step_hafnia_less_silica_eV": -1.398, "slab_gap_eV": 1.092, "highest_filled_state_shares": {"O": 0.95, "Si": 0.0, "Hf": 0.05, "Ce": 0.0, "W": 0.0}, "lowest_empty_state_shares": {"O": 0.04, "Si": 0.0, "Hf": 0.0, "Ce": 0.96, "W": 0.0}, "threshold_shift_V": -0.03, "largest_force_left_eV_per_angstrom": 0.101, "dopants": {"Ce": {"effective_coordination_number": 4.66, "oxygen_bond_angstrom": 2.204, "share_of_its_oxygens_on_Si": 0.42, "share_of_its_oxygens_on_Hf": 0.32}, "W": {"effective_coordination_number": 4.75, "oxygen_bond_angstrom": 1.848, "share_of_its_oxygens_on_Si": 0.11, "share_of_its_oxygens_on_Hf": 0.47}}, "Si_O_Si_bridges": 41, "oxygens_on_one_Si": 14, "O_O_bonds": 0}, "structure_from_the_learned_potentials": {"cell_angstrom": [10.5, 10.5, 30.0], "elements": "O Si Si Si O O O Si O O O Si Si O Si O Si Si Si O Si O O Si O O O Si Si O O O O O Si O O Si O O Si O O O O Si O O Si O O O O Si O Si O O O Si Si O O Si O O O O O O O O O O O O O O O Hf O O O Hf O O O Hf O O Hf O Hf O O O O Hf O O O Hf O O Hf O O Hf Hf Hf O O O Hf O Hf O O O O O Hf Hf Hf Hf O O O Hf Hf O O Hf O O O Hf Hf Hf O Hf O O O O Ce Ce O W O O O O O O O O O W O Ce O O W O O W O O O O Ce", "tags": "0011110000011011100100011010011000111010011111001101010011111000110111101221211111121212122121112112222112212112212122121212211112221222112122211111111111111111111111111111", "positions_angstrom": [[3.377, 3.662, 5.808], [4.443, 4.417, 6.791], [7.317, 6.784, 8.834], [3.822, 5.082, 15.155], [5.448, 8.21, 14.988], [8.471, 0.749, 17.926], [4.053, 10.207, 8.256], [3.452, 9.07, 7.253], [10.32, 10.194, 5.621], [0.429, 7.787, 6.904], [9.6, 4.135, 7.119], [4.052, 8.704, 11.458], [5.142, 0.085, 9.391], [0.727, 4.237, 5.164], [6.486, 3.706, 11.882], [5.13, 1.682, 9.301], [1.221, 8.24, 11.074], [1.226, 7.245, 8.253], [0.24, 4.218, 8.238], [5.486, 3.771, 10.623], [5.361, 7.169, 6.736], [0.87, 9.965, 8.076], [9.397, 2.346, 5.13], [9.339, 9.807, 12.352], [0.751, 1.3, 9.901], [4.699, 8.564, 6.349], [0.18, 3.32, 11.915], [9.644, 3.925, 5.532], [10.428, 0.563, 8.751], [2.636, 8.899, 10.695], [9.063, 0.042, 9.315], [4.219, 6.012, 6.669], [7.773, 5.666, 7.763], [6.551, 6.678, 5.744], [1.669, 6.709, 13.693], [8.019, 3.407, 11.349], [9.936, 4.057, 9.619], [0.819, 9.331, 6.576], [6.352, 2.566, 13.049], [2.749, 7.837, 8.091], [1.814, 3.294, 6.01], [8.329, 8.035, 8.968], [3.048, 5.963, 14.041], [4.286, 3.769, 14.365], [0.086, 9.931, 19.923], [6.156, 6.57, 11.64], [6.019, 4.172, 6.399], [0.948, 5.666, 8.349], [7.999, 9.446, 9.696], [6.611, 9.996, 9.1], [9.992, 1.498, 7.498], [0.323, 9.424, 11.755], [1.41, 1.772, 5.6], [4.391, 3.078, 9.66], [2.364, 9.515, 6.125], [7.235, 5.285, 6.254], [6.242, 5.201, 12.508], [3.061, 2.84, 10.553], [0.6, 7.739, 9.682], [9.486, 4.117, 11.168], [9.278, 5.53, 13.582], [4.112, 3.984, 8.316], [5.928, 7.349, 8.264], [10.37, 1.303, 5.916], [7.056, 6.242, 10.327], [1.508, 7.043, 12.119], [1.483, 3.366, 7.608], [8.182, 9.33, 11.3], [4.841, 10.001, 10.877], [9.335, 5.566, 11.927], [6.736, 7.697, 12.648], [8.346, 4.826, 5.137], [7.634, 7.945, 19.584], [3.397, 5.259, 23.052], [10.395, 0.008, 23.049], [5.122, 3.319, 20.956], [6.895, 7.786, 22.862], [2.91, 4.7, 16.462], [3.462, 5.357, 19.722], [1.95, 10.083, 20.204], [7.239, 3.615, 19.131], [3.683, 7.268, 17.872], [1.494, 4.22, 21.325], [10.396, 3.785, 24.438], [5.238, 6.958, 21.104], [8.644, 2.491, 24.809], [8.666, 2.324, 21.114], [1.646, 1.121, 23.332], [1.5, 2.133, 13.958], [5.145, 7.743, 24.817], [3.397, 3.783, 24.435], [7.725, 10.376, 20.504], [5.148, 1.12, 23.332], [5.135, 8.705, 19.297], [5.945, 1.317, 18.766], [0.665, 3.054, 16.831], [3.394, 2.532, 22.848], [8.35, 2.123, 13.903], [5.732, 5.955, 18.586], [1.65, 4.931, 24.869], [3.396, 0.005, 23.046], [8.646, 6.377, 23.349], [1.645, 2.491, 24.802], [8.759, 5.812, 18.117], [9.999, 3.846, 21.162], [8.646, 10.188, 24.866], [10.397, 5.261, 23.056], [6.301, 9.12, 20.937], [10.395, 9.04, 24.444], [4.131, 1.234, 17.806], [0.353, 5.835, 16.698], [5.146, 2.49, 24.804], [10.388, 2.536, 22.851], [4.275, 4.539, 17.844], [5.146, 4.93, 24.867], [7.546, 5.765, 19.56], [10.387, 7.788, 22.863], [8.643, 7.744, 24.824], [9.324, 0.898, 12.587], [6.895, 2.534, 22.849], [7.042, 1.889, 15.431], [8.645, 1.124, 23.334], [6.654, 2.101, 20.576], [5.148, 6.372, 23.345], [6.897, 3.783, 24.437], [5.239, 2.962, 16.897], [2.797, 10.486, 18.559], [9.139, 8.969, 13.741], [5.076, 2.054, 14.808], [3.396, 9.039, 24.441], [6.898, 5.259, 23.054], [1.647, 10.186, 24.863], [8.904, 9.654, 18.989], [5.145, 10.186, 24.864], [1.643, 7.744, 24.816], [8.648, 4.932, 24.87], [3.119, 3.214, 20.826], [7.291, 2.266, 17.456], [6.896, 9.038, 24.443], [10.392, 4.021, 19.189], [1.646, 6.374, 23.346], [6.897, 0.006, 23.049], [3.394, 7.784, 22.86], [2.014, 1.35, 21.124], [1.154, 10.344, 15.731], [10.098, 7.891, 15.795], [1.595, 1.839, 11.696], [5.075, 5.74, 16.027], [10.053, 4.454, 17.465], [6.919, 10.191, 13.881], [7.713, 8.445, 16.074], [3.364, 2.902, 18.806], [9.978, 8.55, 17.618], [4.766, 7.258, 11.139], [1.595, 8.001, 14.677], [2.595, 8.083, 20.377], [8.613, 3.677, 16.725], [8.731, 5.455, 21.176], [3.963, 7.138, 19.704], [2.903, 1.725, 16.163], [3.381, 9.711, 14.853], [8.85, 4.018, 13.959], [3.741, 8.761, 13.022], [7.162, 8.519, 14.257], [4.899, 0.163, 16.231], [5.314, 0.474, 21.256], [1.054, 1.648, 15.598], [8.422, 6.638, 14.407], [3.92, 0.84, 13.721], [0.324, 5.858, 14.066], [9.733, 1.577, 15.254], [5.769, 7.668, 17.096]]}, "structure_after_r2SCAN": {"cell_angstrom": [10.5, 10.5, 30.0], "elements": "O Si Si Si O O O Si O O O Si Si O Si O Si Si Si O Si O O Si O O O Si Si O O O O O Si O O Si O O Si O O O O Si O O Si O O O O Si O Si O O O Si Si O O Si O O O O O O O O O O O O O O O Hf O O O Hf O O O Hf O O Hf O Hf O O O O Hf O O O Hf O O Hf O O Hf Hf Hf O O O Hf O Hf O O O O O Hf Hf Hf Hf O O O Hf Hf O O Hf O O O Hf Hf Hf O Hf O O O O Ce Ce O W O O O O O O O O O W O Ce O O W O O W O O O O Ce", "tags": "0011110000011011100100011010011000111010011111001101010011111000110111101221211111121212122121112112222112212112212122121212211112221222112122211111111111111111111111111111", "positions_angstrom": [[3.377, 3.662, 5.808], [4.443, 4.417, 6.791], [7.322, 6.792, 8.828], [3.844, 5.088, 15.18], [5.432, 8.194, 15.099], [8.428, 0.705, 17.961], [4.053, 10.207, 8.256], [3.452, 9.07, 7.253], [10.32, 10.194, 5.621], [0.429, 7.787, 6.904], [9.6, 4.135, 7.119], [4.066, 8.734, 11.458], [5.157, 0.092, 9.368], [0.727, 4.237, 5.164], [6.485, 3.706, 11.886], [5.164, 1.688, 9.261], [1.224, 8.238, 11.086], [1.226, 7.245, 8.253], [0.24, 4.218, 8.238], [5.492, 3.761, 10.622], [5.361, 7.169, 6.736], [0.87, 9.965, 8.076], [9.397, 2.346, 5.13], [9.291, 9.774, 12.351], [0.749, 1.274, 9.928], [4.699, 8.564, 6.349], [0.175, 3.257, 11.881], [9.644, 3.925, 5.532], [10.428, 0.563, 8.751], [2.624, 8.954, 10.744], [9.069, 0.044, 9.334], [4.219, 6.012, 6.669], [7.773, 5.666, 7.763], [6.551, 6.678, 5.744], [1.708, 6.713, 13.692], [8.012, 3.428, 11.339], [9.934, 4.049, 9.615], [0.819, 9.331, 6.576], [6.363, 2.571, 13.058], [2.749, 7.837, 8.091], [1.814, 3.294, 6.01], [8.346, 8.039, 8.933], [3.104, 6.012, 14.072], [4.292, 3.78, 14.384], [0.098, 9.9, 19.905], [6.151, 6.581, 11.641], [6.019, 4.172, 6.399], [0.948, 5.666, 8.349], [8.002, 9.438, 9.676], [6.616, 9.985, 9.078], [9.992, 1.498, 7.498], [0.285, 9.375, 11.792], [1.41, 1.772, 5.6], [4.417, 3.069, 9.64], [2.364, 9.515, 6.125], [7.235, 5.285, 6.254], [6.221, 5.204, 12.496], [3.088, 2.802, 10.529], [0.616, 7.741, 9.691], [9.493, 4.096, 11.165], [9.35, 5.487, 13.591], [4.112, 3.984, 8.316], [5.928, 7.349, 8.264], [10.37, 1.303, 5.916], [7.079, 6.289, 10.343], [1.558, 7.032, 12.112], [1.483, 3.366, 7.608], [8.152, 9.295, 11.284], [4.846, 10.03, 10.864], [9.38, 5.542, 11.94], [6.704, 7.681, 12.707], [8.346, 4.826, 5.137], [7.667, 7.885, 19.645], [3.435, 4.978, 23.103], [10.433, -0.273, 23.1], [5.166, 3.211, 21.032], [6.933, 7.505, 22.912], [2.919, 4.729, 16.478], [3.458, 5.306, 19.789], [1.975, 9.985, 20.123], [7.259, 3.561, 19.185], [3.74, 7.151, 17.931], [1.559, 4.053, 21.402], [10.434, 3.504, 24.488], [5.305, 6.817, 21.127], [8.682, 2.21, 24.86], [8.69, 2.281, 21.101], [1.684, 0.841, 23.382], [1.487, 2.366, 13.973], [5.183, 7.463, 24.868], [3.435, 3.503, 24.485], [7.768, 10.314, 20.563], [5.186, 0.84, 23.382], [5.17, 8.622, 19.37], [5.921, 1.279, 18.798], [0.658, 3.066, 16.89], [3.432, 2.252, 22.899], [8.372, 2.113, 13.958], [5.752, 5.857, 18.656], [1.688, 4.65, 24.919], [3.434, -0.275, 23.096], [8.684, 6.096, 23.4], [1.683, 2.21, 24.853], [8.704, 5.786, 18.156], [10.057, 3.719, 21.225], [8.684, 9.907, 24.916], [10.435, 4.98, 23.107], [6.399, 8.976, 20.991], [10.433, 8.76, 24.495], [4.125, 1.243, 17.823], [0.314, 5.822, 16.722], [5.184, 2.209, 24.854], [10.426, 2.255, 22.901], [4.23, 4.517, 17.907], [5.184, 4.649, 24.918], [7.555, 5.619, 19.645], [10.425, 7.507, 22.913], [8.681, 7.464, 24.874], [9.265, 0.856, 12.62], [6.933, 2.253, 22.9], [7.044, 1.895, 15.458], [8.683, 0.843, 23.385], [6.691, 1.987, 20.634], [5.186, 6.092, 23.396], [6.935, 3.502, 24.488], [5.24, 2.975, 16.945], [2.815, 10.408, 18.471], [9.046, 8.956, 13.747], [5.076, 2.052, 14.806], [3.434, 8.758, 24.491], [6.936, 4.978, 23.104], [1.685, 9.905, 24.913], [8.908, 9.613, 19.004], [5.183, 9.905, 24.914], [1.681, 7.464, 24.866], [8.686, 4.651, 24.92], [3.174, 3.041, 20.927], [7.272, 2.243, 17.488], [6.934, 8.758, 24.494], [10.395, 4.04, 19.254], [1.684, 6.093, 23.396], [6.935, -0.275, 23.1], [3.432, 7.503, 22.911], [2.093, 1.174, 21.131], [1.234, 10.429, 15.55], [10.075, 7.81, 15.783], [1.658, 1.824, 11.718], [5.114, 5.721, 16.047], [10.038, 4.442, 17.526], [6.795, 10.191, 13.933], [7.711, 8.379, 16.091], [3.372, 2.86, 18.875], [9.972, 8.566, 17.583], [4.773, 7.287, 11.121], [1.568, 8.015, 14.649], [2.622, 8.031, 20.415], [8.612, 3.648, 16.779], [8.774, 5.336, 21.245], [4.004, 7.067, 19.783], [2.89, 1.821, 16.214], [3.377, 9.712, 14.868], [8.909, 3.989, 13.973], [3.808, 8.78, 13.032], [7.112, 8.536, 14.292], [4.878, 0.264, 16.169], [5.364, 0.331, 21.311], [1.093, 1.746, 15.573], [8.496, 6.58, 14.433], [3.833, 0.886, 13.724], [0.4, 5.807, 14.062], [9.755, 1.586, 15.292], [5.837, 7.525, 17.154]]}, "run_times": ["melt and quench of 2 cells with the learned potential PET-MAD, 64 runs (172 atoms): 3,196 to 5,453 s each on 4 vCPUs (AMD EPYC).", "r²SCAN relaxation, 128 runs (172 atoms): 432 to 8,788 s each on 16 vCPUs (AMD EPYC, Intel Xeon).", "HSE06 single point, 4 runs (172 atoms): 599 to 1,943 s each on 16 vCPUs (AMD EPYC, Intel Xeon)."]}